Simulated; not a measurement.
{"formula": "Ca2FeIrO6", "space_group": "P2_1/c", "property": "altermagnetism and spin splitting", "method": {"name": "r²SCAN+U (U = 2.5 eV on Fe)", "program": "dft", "known_error": "Its classing of a given order agreed with a second analysis for all 137 antiferromagnets in our tests, so it is as sure as the calculated order and structure."}, "notes": ["These values belong to the calculated collinear order, which may well not be the real one, and another order would have others.", "The values leave out spin–orbit coupling.", "The remaining notes are on the crystal's structure and ground state.", "The magnetic orders were compared without spin–orbit coupling, which is strong on Ir, and can change which is lowest.", "r²SCAN+U can choose the wrong magnetic order, or give one to a crystal that really has none."], "caution": "The crystal's structure or ground state is in some doubt; see the notes after the results.", "values": {"is_altermagnet": false, "largest_spin_moment_within_a_sphere_μB": 3.91, "best_other_order_less_best_altermagnet_meV_per_magnetic_atom": -20}, "structure": {"cell": {"a": 5.367, "b": 5.506, "c": 9.41, "beta": 125.14}, "sites": [["Ca", "4e", 0.2594, 0.0543, 0.7477], ["Fe", "2a", 0, 0, 0], ["Ir", "2d", 0.5, 0, 0.5], ["O", "4e", 0.1614, 0.0254, 0.2498], ["O", "4e", 0.2492, 0.7035, 0.0475], ["O", "4e", 0.3536, 0.2107, 0.045]], "relaxed_in": "r²SCAN+U (U = 2.5 eV on Fe)", "starting_structure": "a calculated one from the Materials Project"}, "ground_state": {"method": "r²SCAN+U", "program": "dft", "energy_above_hull_meV_per_atom": 3, "magnetic_order": "antiferromagnetic"}, "notes_on_the_results": {"notes": ["In the calculated order, spins are opposed in half of the Fe–Ir pairs at 3.85 Å and in none of the Fe–Fe pairs at 5.37 Å. The real crystal's pattern can be another.", "It isn't an altermagnet, since a translation takes one spin's atoms to the other's, which makes the two spins' bands the same at every k-point. Of the orders that were searched, the best altermagnet lies 20 meV per Fe or Ir atom higher.", "The remaining notes are on the crystal's structure and ground state.", "In its magnetic order, a distortion shifts atoms by up to 0.03 Å, which is averaged out in the structure that is given.", "The ground state's band edges weren't searched for again with spin–orbit coupling, so its gap with that may be too wide.", "The crystal has moments on Ir, which has no U, and in our tests on such compounds so narrow a gap in r²SCAN+U was typically a seventh of HSE06's."]}}